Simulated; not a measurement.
{"title": "F• taking H from (*O)₃Si(CH₃), on α-cristobalite SiO₂(101) with 4.9 single silanols per nm²", "sort": "abstraction by a radical", "process": "chemical etching, by neutral molecules or atoms in a vacuum, with no ions, light or solvent", "equation": "(*O)₃Si(CH₃) + F(g) → (*O)₃Si(CH₂•) + HF(g)", "notation": "A star marks an atom that is bound to the rest of the solid, a dot a dangling bond, and (g) one molecule or atom in the gas.", "surface": "α-cristobalite SiO₂(101) with 4.9 single silanols per nm². On the reacting Si atom, CH₃ took the place of OH.", "molecules": ["F, fluorine atom"], "series": [{"series": "A radical takes an atom from the surface (the surface: α-cristobalite SiO₂(101) with 4.9 single silanols per nm²; the site: 1; the bond: to CH₃; the atom's end groups: (CH₃); the atom's bonds to the solid: 3)", "what_changes": "the etchant", "here": "F"}], "method": {"slab": "The slab was cut from the bulk crystal, with two sheets of tetrahedra. Its lowest layers are held at the bulk's places, and their cut bonds are capped with H. Its top was annealed with the learned potential PET-MAD-S 1.6, and r²SCAN+rVV10 then chose among several forms. For this record DFT relaxed all but the 40 held atoms of the slab's 114 (Si₃₂CH₁₈O₆₃), in a periodic cell of 12.86 by 12.86 Å at 99° (1.63 nm²) that is 25 Å high.", "dft": "Plane-wave PAW DFT, with a cutoff of 570 eV (around which the plane waves fade out), the Γ point alone, Gaussian smearing of 0.01 eV and a dipole correction. Each gas is one molecule in a box, at the same cutoff. Structures were converged on r²SCAN+rVV10's own forces, to 0.03 eV/Å unless a doubt says otherwise, by our optimiser, in which a learned potential only chooses the next point. Each energy is then a single point with a search for lower electronic states, magnetic ones included. The values in HSE06-D3(BJ), rev-vdW-DF2, RPBE and ωB97M-V are such single points on r²SCAN+rVV10's structures, and not those methods' own minima or saddles. RPBE has no dispersion term, so can put a state that dispersion binds, as it does a large adsorbed molecule, far too high.", "search": "Paths were searched with the potential PET-MAD (PET-MAD-S 1.6, learned from r²SCAN without spin), with D3(BJ) added. From 3 choices of reacting atoms it relaxed 179 poses with the bonds half made, tried to climb from 28 of them to saddles, and drove the bonds from 16 other starts, and found 22 paths, repeats included. One of the lowest paths was then tried in DFT. A lower path, or another reaction altogether, may exist. Any barrier between the gas and the path's start wasn't searched for in DFT. Beside those counts, a second search from 40 new starts, with another learned potential, offered DFT no further path. The lowest product was also sought by a second search, from new starts.", "clusters": "A value “on a cluster” is the slab's in ωB97M-V, plus the named method's less ωB97M-V's on CH6FSi, which is cut from each structure around the reacting atoms, with H on its 3 cut bonds. A gas is its own cluster. Those runs are the DFT code's, all-electron and scalar-relativistic, with the functionals in x2c-TZVPPall with added diffuse functions, and with no counterpoise correction. CCSD(T) is on restricted Hartree–Fock orbitals, with a frozen core and frozen natural orbitals, in x2c-TZVPPall, and MP2 adds the step to x2c-QZVPPall with diffuse functions, without extrapolating. Whatever the cluster leaves out, such as most of a molecule's binding by dispersion, stays the hybrid's. As a test of the cut, the change from r²SCAN+rVV10 to ωB97M-V in the reaction energy differs by 0.00 eV between cluster and slab, or 0% of that value.", "zero_point_terms": "They are harmonic, from the vibrations of 6 atoms at and around the reacting bonds, with all the others held.", "warnings": "The optimiser's points go through the program's interface for dynamics, which can warn of a trajectory's energy whenever the search jumps to an unrelated structure. A real change of electronic state at a given structure shows against its single point, and is then listed as a doubt."}, "known_errors": ["For five abstractions of H from silanes and germane by H or Br atoms in the gas, whose measured activation energies are 0.03 to 0.22 eV, r²SCAN+rVV10 and HSE06-D3(BJ) gave no barrier, and CCSD(T) on r²SCAN+rVV10's paths was 67% too low, so all missed our mark.", "In a random 44 steps with a whole barrier, a harder search from another seed moved that by a mean 0.04 eV (3%), and lowered no highest saddle by over 0.05 eV, but in two it found only a barrier 0.3 or 0.5 eV (5 or 48%) higher. Of eight with a partial or stray path, it lowered one by 1.05 eV (75% of those barriers' mean). Of 11 with no barrier, it gave a saddle in one. ", "Energies are electronic ones, extrapolated to no smearing, with no zero-point, thermal or entropy terms and no spin–orbit coupling. They hold for this slab and coverage, and the slab's size wasn't varied for this case."], "doubts": ["Semilocal DFT spreads an unpaired electron too widely, which usually lowers a radical's barriers, and can remove them."], "reacting_bonds": {"mechanism_searched": "The radical takes H from C, and leaves with it.", "site_and_mechanism": "directly", "bonds_to_form": ["F115–H113"], "bonds_to_break": ["C111–H113"]}, "outcome": "No barrier was found along this path. DFT followed it downhill to the reacted state. It starts 0.09 eV below the reactants apart, with the gas's nearest atom 2.6 Å from one of the surface's. The step's largest rise is from the path's end to the products apart.", "values": [{"quantity": "barrier from the path's start to its end", "definition": "No saddle was found, in r²SCAN+rVV10. The other methods didn't test that.", "eV": {"r²SCAN+rVV10": 0.0}}, {"quantity": "largest rise", "definition": "Each method's own largest rise from one state to a later one, between the reactants and the products, among the states that it calculated. In r²SCAN+rVV10 it's from the path's end to the products apart.", "eV": {"r²SCAN+rVV10": 0.62, "CCSD(T) on a cluster": 0.51, "HSE06-D3(BJ)": 0.57, "rev-vdW-DF2": 0.56, "RPBE": 0.3, "ωB97M-V": 0.54}, "agreement": "The slab's 4 methods with dispersion span 0.08 eV, or 13% of r²SCAN+rVV10's value.", "zero_point_term_to_add_eV": {"r²SCAN+rVV10": -0.09}}, {"quantity": "reaction energy", "definition": "The energy of the products apart less that of the reactants apart. It's negative where the step releases energy. The surface after was relaxed from this path's end, and may not be in its lowest form.", "eV": {"r²SCAN+rVV10": -1.45, "CCSD(T) on a cluster": -1.37, "HSE06-D3(BJ)": -1.33, "rev-vdW-DF2": -1.58, "RPBE": -1.49, "ωB97M-V": -1.31}, "agreement": "The slab's 4 methods with dispersion agree on the sign, and span 0.27 eV, or 19% of r²SCAN+rVV10's value. RPBE, without dispersion, has the same sign as r²SCAN+rVV10.", "zero_point_term_to_add_eV": {"r²SCAN+rVV10": -0.11}}, {"quantity": "reaction energy before anything leaves", "definition": "The energy of the path's end less that of the reactants apart.", "eV": {"r²SCAN+rVV10": -2.07, "CCSD(T) on a cluster": -1.88, "HSE06-D3(BJ)": -1.91, "rev-vdW-DF2": -2.14, "RPBE": -1.78, "ωB97M-V": -1.84}, "agreement": "The slab's 4 methods with dispersion agree on the sign, and span 0.30 eV, or 14% of r²SCAN+rVV10's value. RPBE, without dispersion, has the same sign as r²SCAN+rVV10.", "zero_point_term_to_add_eV": {"r²SCAN+rVV10": -0.02}}, {"quantity": "desorption energy of what leaves", "definition": "The energy of the products apart less that of the path's end. It includes the surface's relaxation afterwards, and no barrier to it was searched for.", "eV": {"r²SCAN+rVV10": 0.62, "CCSD(T) on a cluster": 0.51, "HSE06-D3(BJ)": 0.57, "rev-vdW-DF2": 0.56, "RPBE": 0.3, "ωB97M-V": 0.54}, "agreement": "The slab's 4 methods with dispersion agree on the sign, and span 0.08 eV, or 13% of r²SCAN+rVV10's value. RPBE, without dispersion, has the same sign as r²SCAN+rVV10.", "zero_point_term_to_add_eV": {"r²SCAN+rVV10": -0.09}}], "notes": ["A separate search over sites and conformers found no product of this equation alone that lies more than 0.05 eV below this path's."], "states": {"about": "All of these are r²SCAN+rVV10's, unless a key names another method. An atom's number is its place in the cell, and a bonded neighbour is any atom within about 1.3 times the sum of the covalent radii, which at a saddle can be a mere contact. Energies count from the surface before the step, with any arriving gas far away. Stiff vibrations are the harmonic ones above 1300 cm⁻¹, of the atoms around the reacting bonds alone. Atoms' moments are Hirshfeld's. A slab's gap and edges are those of the whole thin slab at its k-points, surface states and underside included, so they aren't the material's own. Where a molecule has no bound empty level, its LUMO is a state of its box. The dipole is the whole cell's, and is positive where its positive end is on top.", "in_order": [{"state": "the surface before the step", "is": "a minimum", "lengths_Å": {"C111–H113": 1.09}, "stiff_vibrations_per_cm": [1442, 1449, 3032, 3113, 3121], "bonded_neighbours_Å": {"C111": "H114 1.09, H113 1.09, H112 1.09, Si81 1.83", "H113": "C111 1.09"}, "bader_charges_e": {"C111": -0.79, "H113": 0.02}, "gap_eV": {"r²SCAN+rVV10": 6.64, "HSE06-D3(BJ)": 7.59}, "band_edges_from_the_vacuum_eV": {"r²SCAN+rVV10": {"highest_filled": -7.99, "lowest_empty": -1.34}, "HSE06-D3(BJ)": {"highest_filled": -8.81, "lowest_empty": -1.22}}, "dipole_e_Å": 0.16}, {"state": "the arriving gas", "is": "an atom of F", "bonded_neighbours_Å": {"F115": "none"}, "bader_charges_e": {"F115": 0.0}, "moments_muB": {"molecule": 1.0, "F115": 1.0}}, {"state": "the path's start", "is": "no minimum, but the point from which DFT's free relaxation began, as the potential's search placed it", "energy_eV": -0.09, "lengths_Å": {"F115–H113": 2.65, "C111–H113": 1.1}}, {"state": "the path's end", "is": "a minimum", "energy_eV": -2.07, "lengths_Å": {"F115–H113": 0.96, "C111–H113": 3.07}, "stiff_vibrations_per_cm": [1394, 3129, 3224, 3229], "bonded_neighbours_Å": {"C111": "H112 1.08, H114 1.09, Si81 1.82", "H113": "F115 0.96", "F115": "H113 0.96"}, "bader_charges_e": {"C111": -0.85, "H113": 0.74, "F115": -0.77}, "moments_muB": {"cell": 1.0, "C111": 0.73}, "gap_eV": {"r²SCAN+rVV10": 3.22, "HSE06-D3(BJ)": 4.04}, "dipole_e_Å": -0.01}, {"state": "the surface after the step", "is": "a minimum", "stiff_vibrations_per_cm": [1394, 3127, 3221], "bonded_neighbours_Å": {"C111": "H112 1.08, H114 1.08, Si81 1.82"}, "bader_charges_e": {"C111": -0.84}, "moments_muB": {"cell": 1.0, "C111": 0.74}, "gap_eV": {"r²SCAN+rVV10": 3.24, "HSE06-D3(BJ)": 4.03}, "band_edges_from_the_vacuum_eV": {"r²SCAN+rVV10": {"highest_filled": -6.4, "lowest_empty": -3.15}, "HSE06-D3(BJ)": {"highest_filled": -6.93, "lowest_empty": -2.9}}, "dipole_e_Å": 0.17}, {"state": "the leaving gas", "is": "a molecule of HF", "lengths_Å": {"F115–H113": 0.92}, "stiff_vibrations_per_cm": [4092], "bonded_neighbours_Å": {"H113": "F115 0.92", "F115": "H113 0.92"}, "bader_charges_e": {"H113": 0.72, "F115": -0.72}, "homo_lumo_gap_eV": {"r²SCAN+rVV10": 9.74, "HSE06-D3(BJ)": 10.74}}]}, "structures": {"about": "Positions in Å of the reacting groups and the atoms that hold them, with the vacuum along +z. The minima and saddles are r²SCAN+rVV10's. The slab is periodic in its plane, so two bonded atoms may be printed a cell apart.", "the path's start": "Si81 5.07 12.31 12.85; C111 4.91 11.60 14.54; H112 5.85 11.14 14.85; H113 4.68 12.41 15.25; H114 4.12 10.85 14.58; F115 4.36 12.21 17.87", "the path's end": "Si81 5.12 12.32 12.82; C111 4.93 11.53 14.45; H112 5.02 12.08 15.38; H113 1.96 12.23 14.74; H114 4.70 10.48 14.55; F115 2.29 12.95 15.29"}, "run_times": ["relaxations with the learned potential PET-MAD and D3(BJ) (114 atoms): 236 s on 8 vCPUs (AMD EPYC).", "r²SCAN+rVV10 relaxation, with the learned potential PET-MAD choosing the steps, 11 runs (113 to 115 atoms): 36 to 593 s each on 16 vCPUs (AMD EPYC).", "r²SCAN+rVV10 single point, with a search for lower electronic states, 13 runs (113 to 115 atoms): 38 to 277 s each on 16 vCPUs (AMD EPYC).", "search for the step's paths with the learned potential PET-MAD and D3(BJ) (115 atoms): 2,350 s on 16 vCPUs (AMD EPYC).", "starts for a second search with the learned potential PET-MAD and D3(BJ) (115 atoms): 310 s on 8 vCPUs (AMD EPYC).", "searches for saddles and their ends with a learned potential, and not DFT (115 atoms): 66 s on one shared H100.", "r²SCAN+rVV10 relaxation of a molecule in the DFT code, with the learned potential PET-MAD choosing the steps, 2 runs (1 to 2 atoms): 19 to 24 s each on 8 vCPUs (AMD EPYC).", "r²SCAN+rVV10 single point of a molecule in the DFT code, with a search for lower electronic states, 2 runs (1 to 2 atoms): 22 to 23 s each on 8 vCPUs (AMD EPYC).", "r²SCAN+rVV10 search for saddles and their ends in the DFT code, with the learned potential PET-MAD choosing the steps (115 atoms): 732 s on 16 vCPUs (AMD EPYC).", "search for the lowest product with the learned potential PET-MAD and D3(BJ) (115 atoms): 282 s on 16 vCPUs (AMD EPYC).", "first guesses at the step's saddles with the learned potential PET-MAD and D3(BJ) (115 atoms): 302 s on 16 vCPUs (Intel Xeon).", "relaxations with a learned potential, and not DFT (113 atoms): 10 s on one shared H100.", "checks of the proposed structures with the learned potential PET-MAD and D3(BJ) (115 atoms): 42 s on 8 vCPUs (AMD EPYC).", "rev-vdW-DF2 single point of a molecule in the DFT code, with a search for lower electronic states, 2 runs (1 to 2 atoms): 12 to 17 s each on 8 vCPUs (AMD EPYC).", "RPBE single point of a molecule in the DFT code, with a search for lower electronic states, 2 runs (1 to 2 atoms): 7 to 8 s each on 8 vCPUs (AMD EPYC).", "HSE06-D3(BJ) single point of a molecule in the DFT code, with a search for lower electronic states, 2 runs (1 to 2 atoms): 10 to 12 s each on 8 vCPUs (AMD EPYC).", "ωB97M-V single point of a molecule in the DFT code, with a search for lower electronic states, 2 runs (1 to 2 atoms): 30 to 43 s each on 8 vCPUs (AMD EPYC).", "rev-vdW-DF2 single point, with a search for lower electronic states (114 atoms): 35 s on 16 vCPUs (AMD EPYC).", "RPBE single point, with a search for lower electronic states (114 atoms): 22 s on 16 vCPUs (AMD EPYC).", "HSE06-D3(BJ) single point, with a search for lower electronic states (114 atoms): 14 s on one H200.", "ωB97M-V single point, with a search for lower electronic states (114 atoms): 27 s on one H100.", "rev-vdW-DF2 single points on 2 structures in the DFT code, with a search for lower electronic states (115 atoms): 109 s on 16 vCPUs (AMD EPYC).", "RPBE single points on 2 structures in the DFT code, with a search for lower electronic states (115 atoms): 74 s on 16 vCPUs (AMD EPYC).", "HSE06-D3(BJ) single points on 2 structures in the DFT code, with a search for lower electronic states (115 atoms): 25 s on one H200.", "ωB97M-V single points on 2 structures in the DFT code, with a search for lower electronic states (115 atoms): 56 s on one H100.", "r²SCAN+rVV10 force constants by finite differences in the DFT code, 3 runs (113 to 115 atoms): 216 to 626 s each on 16 vCPUs (AMD EPYC).", "r²SCAN+rVV10 force constants by finite differences in the DFT code, 2 runs (1 to 2 atoms): 24 to 35 s each on 8 vCPUs (AMD EPYC).", "single points of a molecule or a capped cluster in HSE06-D3(BJ), ωB97M-V, r²SCAN+rVV10, in a triple-zeta basis, in the DFT code, 5 runs (1 to 9 atoms): 3 to 7 s each on 8 vCPUs (AMD EPYC).", "CCSD(T) of a molecule or a capped cluster in a triple-zeta basis, with MP2 in a quadruple-zeta one, in the DFT code, 5 runs (1 to 9 atoms): 3 to 40 s each on 8 vCPUs (AMD EPYC, Intel Xeon)."]}